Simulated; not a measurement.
{"formula": "Tl2CdSnTe4", "space_group": "I-42m", "property": "dielectric response", "method": {"name": "r²SCAN perturbation theory for the field, and r²SCAN+rVV10 finite displacements for the vibrations, at 0 K", "program": "dft", "known_error": "In our tests against measurements, in r²SCAN, electronic permittivities of main-group and closed-shell compounds were typically 4% too high (65 crystals), and static ones from 20 to 40 were 16% off (20, mostly measured at room temperature)."}, "notes": ["In our tests on crystals that have gaps under 1.5 eV and no Pb or Bi, the electronic permittivity was up to 40% off.", "The indices and the reflectance, at normal incidence, hold well below the gap and above the vibrations, and the polarisability is by Clausius and Mossotti's relation. A single permittivity is a mean over directions, and the single index and the reflectance follow from the mean electronic permittivity. The principal indices are listed lowest first, and the birefringence is their spread.", "Tensors have x along a and y in the plane of a and b, and a Born tensor is that of the atom at its site's listed position, with a row for each direction of the field.", "The listed frequencies are harmonic, at Γ and transverse, with each degenerate set given once. Stability away from Γ wasn't calculated.", "The static permittivity is for a cell that keeps its shape, so it leaves out any part from a piezoelectric strain.", "The values leave out spin–orbit coupling.", "The remaining notes are on the crystal's structure and ground state.", "Without spin–orbit coupling, a narrow gap in r²SCAN+rVV10 of a compound of Sb, Te, Hg or Tl can be too wide as well as too narrow."], "caution": "Some of these results are doubtful; see the notes after them.", "values": {"static_permittivity": 28.3, "electronic_permittivity": 11.7, "ionic_permittivity": 16.6, "refractive_index": 3.42, "principal_refractive_indices": [3.361, 3.361, 3.529], "birefringence": 0.168, "reflectance_below_the_gap": 0.3, "electronic_polarisability_Å3_per_formula_unit": 48.7, "static_permittivity_tensor": [[24.2, 0, 0], [0, 24.2, 0], [0, 0, 36.4]], "electronic_permittivity_tensor": [[11.3, 0, 0], [0, 11.3, 0], [0, 0, 12.5]], "born_charges_e": [{"site": "Tl", "mean": 2.48, "tensor": [[2.8, 0, 0], [0, 2.53, 0], [0, 0, 2.1]]}, {"site": "Cd", "mean": 2.43, "tensor": [[1.92, 0, 0], [0, 1.92, 0], [0, 0, 3.46]]}, {"site": "Sn", "mean": 2.89, "tensor": [[2.52, 0, 0], [0, 2.52, 0], [0, 0, 3.64]]}, {"site": "Te", "mean": -2.57, "tensor": [[-2.44, 0.09, -0.28], [0.09, -2.44, -0.28], [-0.04, -0.04, -2.83]]}], "infrared_active_frequencies_cm-1": [25, 27, 39, 45, 76, 85, 113, 133, 176, 191], "permittivity_that_each_adds": [6.49, 1.04, 2.54, 1.15, 3.02, 0.0, 0.4, 1.39, 0.45, 0.1], "other_optical_frequencies_cm-1": [32, 72, 76, 105, 130], "highest_polar_longitudinal_frequency_cm-1": 194}, "structure": {"cell": {"a": 8.507, "c": 7.221}, "sites": [["Tl", "4c", 0, 0.5, 0], ["Cd", "2a", 0, 0, 0], ["Sn", "2b", 0, 0, 0.5], ["Te", "8i", 0.1807, 0.1807, 0.2595]], "relaxed_in": "r²SCAN+rVV10", "starting_structure": "a measured one from the Crystallography Open Database"}, "ground_state": {"method": "r²SCAN+rVV10", "program": "dft", "energy_above_hull_meV_per_atom": 0, "magnetic_order": "none"}, "notes_on_the_results": {"notes": ["The least direct gap is only 0.72 eV in r²SCAN+rVV10, whose gaps are usually too narrow, so the electronic permittivity and the figures that grow with it may be too large. In our tests r²SCAN's ε∞ was 7% above measurement in GaAs, but 29% in Cu₂O, whose band edge has d states.", "Of the 16.6 that the ions add to the mean permittivity, 6.49 comes from the vibration at 25 cm⁻¹ (kinetic energy 64% Tl and 24% Te), 3.02 from that at 76 cm⁻¹ (83% Te) and 2.54 from that at 39 cm⁻¹ (50% Tl, 25% Te and 24% Cd). The polar vibrations' mean frequency, weighted by what each adds and taken over inverse squares, is 33 cm⁻¹.", "The lowest optical vibration's kinetic energy is 64% Tl and 24% Te, and the highest one's 52% Sn and 40% Te."]}, "run_times": {"this_property": ["r²SCAN+rVV10 finite-difference Γ-point phonons with their ground state, 2 runs (8 atoms): 52 s (144 k-points) and 2.1 min (576 k-points) on 16 vCPUs (AMD EPYC).", "r²SCAN DFPT permittivity and Born charges with their ground state (8 atoms, 144 k-points, further k-points of its own for the field's response): 3.0 min on 4 vCPUs (Intel Xeon 6975P-C).", "Together these used 60 vCPU-minutes."]}}